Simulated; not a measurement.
{"formula": "Pb3O4", "space_group": "P4_2/mbc", "property": "Seebeck coefficient against doping and temperature", "of": {"carriers": "holes"}, "method": {"name": "Boltzmann equation at a constant relaxation time, on HSE06's bands with spin–orbit coupling, as our own script fitted them to its levels and r²SCAN's", "program": "The DFT code and BoltzTraP2 26.3.1", "known_error": "In our only tests with gaps over 1 eV in r²SCAN, on three oxides and TiCoSb, whose gaps reach 2.2 eV, it fell short of all 14 measured coefficients, typically by a third. Our checks add no k-points between the lines that a note describes, so a value can occasionally be off by several times what they show, above all where many bands cross near an edge, as in a supercell."}, "notes": ["Each mass is that of one parabolic band with as many holes and the same conductivity or Seebeck coefficient.", "The values without an axis are for grains of all orientations side by side.", "While one sign of carrier conducts, the coefficient depends on how the relaxation time changes with energy, and not on its length. The second set of values has scattering in proportion to the density of states, which in doped crystals missed measurements by more, nearly always falling short, and sometimes had the wrong sign.", "The highest power factor is sought among the dopings of 10¹⁷ to 10²¹ per cm³ that give the coefficient the carriers' own sign, and leave the Fermi level within 0.5 eV of the gap.", "Doping only moves the Fermi level in the static crystal's bands, which is crude at 10²¹ per cm³. Phonon drag and polarons are left out, and whether the crystal can be so doped or so heated isn't calculated.", "The remaining notes are on the crystal's structure and ground state.", "The gap in r²SCAN is typically 20 to 30% too narrow, by our tests."], "structure": {"cell": {"a": 8.902, "c": 6.631}, "sites": [["Pb", "4d", 0, 0.5, 0.25], ["Pb", "8h", 0.1453, 0.1641, 0], ["O", "8g", 0.3289, 0.8289, 0.25], ["O", "8h", 0.0945, 0.6342, 0]], "relaxed_in": "r²SCAN", "starting_structure": "a measured one from the Crystallography Open Database"}, "values": {"net_doping_per_cm3": [1e+18, 1e+19, 1e+20, 1e+21], "seebeck_coefficient_microvolt_per_K": {"300 K": [643, 445, 254, 89], "600 K": [724, 526, 329, 138], "900 K": [758, 559, 361, 163]}, "seebeck_coefficient_with_scattering_by_density_of_states_microvolt_per_K": {"300 K": [578, 381, 196, 81], "600 K": [688, 490, 296, 120], "900 K": [732, 534, 337, 144]}, "seebeck_coefficient_by_axis_microvolt_per_K": {"a": {"300 K": [634, 436, 246, 90], "600 K": [724, 526, 329, 144], "900 K": [764, 565, 367, 172]}, "c": {"300 K": [656, 459, 266, 89], "600 K": [724, 526, 328, 130], "900 K": [749, 550, 351, 149]}}, "conductivity_over_relaxation_time_1e18_per_ohm_m_s": {"300 K": [0.017, 0.17, 1.7, 14], "600 K": [0.014, 0.14, 1.4, 13], "900 K": [0.013, 0.13, 1.3, 12]}, "conductivity_over_relaxation_time_by_axis_1e18_per_ohm_m_s": {"a": {"300 K": [0.016, 0.16, 1.5, 12], "600 K": [0.013, 0.13, 1.3, 12], "900 K": [0.012, 0.12, 1.1, 11]}, "c": {"300 K": [0.02, 0.2, 2.0, 18], "600 K": [0.018, 0.18, 1.8, 16], "900 K": [0.015, 0.15, 1.5, 14]}}, "fermi_level_below_the_valence_band_top_eV": {"300 K": [-0.13, -0.07, 0.0, 0.09], "600 K": [-0.32, -0.2, -0.07, 0.08], "900 K": [-0.52, -0.34, -0.16, 0.05]}, "conductivity_mass_in_electron_masses": {"300 K": [1.6, 1.6, 1.7, 2.0], "600 K": [1.9, 1.9, 2.0, 2.1], "900 K": [2.2, 2.2, 2.2, 2.4]}, "seebeck_mass_in_electron_masses": {"300 K": [3.2, 3.2, 3.3, 3.2], "600 K": [3.0, 3.0, 3.0, 2.7], "900 K": [2.6, 2.6, 2.6, 2.3]}, "highest_power_factor_over_relaxation_time_1e10_W_per_m_K2_s": {"300 K": 14, "600 K": 26, "900 K": 32}, "doping_at_that_power_factor_per_cm3": {"300 K": 4e+20, "600 K": 7e+20, "900 K": 8e+20}, "seebeck_coefficient_at_that_power_factor_microvolt_per_K": {"300 K": 154, "600 K": 172, "900 K": 183}, "gap_of_these_bands_eV": 2.04}, "ground_state": {"method": "r²SCAN", "program": "dft", "energy_above_hull_meV_per_atom": 0, "magnetic_order": "none"}, "notes_on_the_results": {"notes": ["The bands are r²SCAN's, corrected by a fit to HSE06's own levels at 35 k-points. Near the edges the fit misses a point that is left out of it by about 3 meV, on average.", "The bands have a gap of 2.04 eV, against a gap of 1.48 eV in r²SCAN with spin–orbit coupling.", "Within 0.3 eV of their top, the valence bands have maxima at M (one valley, shared by 2 bands) and at Γ (one valley, 0.09 eV lower). Valleys with a barrier of under 15 meV between them count as one. Where two bands cross, the interpolation can make the crossing look like a valley.", "The sums count the calculated bands' states within 1.2 eV of the band edges, with BoltzTraP2's limit on the Fermi function's argument (fd._FD_XMAX) set to 60. For the second set, our script finds the mean squared velocity at each energy in bins of 0.005 meV, on up to eight randomly shifted k-meshes.", "BoltzTraP2 interpolated the bands from 226 k-points that symmetry leaves distinct, and misses further points near the edges by about 1 meV. The crystal's lattice planes lie up to 8.9 Å apart, so each k-point near a band edge was put on a line of 12 across the zone, at right angles to those planes. As a check, the sums were repeated with lines of half as many, with other random shifts. That changes the given tables of Seebeck coefficients and conductivities by 2% or less, with a coefficient's size taken as at least 86 μV/K and at most 500."]}, "run_times": {"this_property": ["r²SCAN+SOC single point with band energies, 9 runs (28 atoms, 16 k-points): from 24 s (bands at 4 k-points) to 3.9 min (bands at 42 k-points) on 16 vCPUs, summing to 14 min.", "Gaussian-process model of a hybrid's correction to the bands, 3 runs: 2 to 3 s each on 4 vCPUs (AMD EPYC), summing to 8 s.", "HSE06+SOC single point with band energies, 5 runs (28 atoms, 8 k-points, bands at 6 k-points, light settings): 2.7 to 3.2 min each on 32 vCPUs (AMD EPYC), summing to 15 min.", "BoltzTraP2, band interpolation and Boltzmann transport, 2 runs (28 atoms, 10 bands): 5 s (158 irreducible k-points) and 8 s (226 irreducible k-points) on 4 vCPUs (AMD EPYC).", "BoltzTraP2, band interpolation and search for valleys (28 atoms, 10 bands, 107 irreducible k-points): 3 s on 4 vCPUs (AMD EPYC).", "Together these used 12 vCPU-hours."]}}